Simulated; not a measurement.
{"formula": "RuGa", "space_group": "Pm-3m", "property": "relaxed structure and ground state", "method": {"name": "AM05", "program": "VASP 6.6.1", "in_general": "The crystal is relaxed with density functional theory in VASP, a plane-wave PAW code, using AM05, a GGA functional, with spin. DFT starts from a learned potential's guess (PET-MAD or PET-OMat) where that lies near the starting structure, and from the starting structure too where the guess goes far. A few collinear magnetic orders are tried wherever a moment survives, and the relaxation keeps the starting symmetry unless such an order lowers it. All this is at 0 K, for perfectly ordered crystals, without zero-point energy, spin–orbit coupling, a Hubbard U or long-range dispersion forces. VASP gives the energies, forces and stresses, and our own optimiser moves the atoms and the cell, with the stress corrected for the finite cutoff."}, "values": {"volume_Å3_per_atom": 13.31, "density_g_per_cm3": 10.66, "formation_energy_eV_per_atom": -0.319, "band_gap_eV": 0.0, "magnetic_order": "none"}, "structure": {"cell": {"a": 2.986}, "sites": [["Ru", "1a", 0, 0, 0], ["Ga", "1b", 0.5, 0.5, 0.5]], "relaxed_in": "AM05", "starting_structure": "a measured one from the Crystallography Open Database", "before_relaxation": {"space_group": "Pm-3m", "cell": {"a": 3.01}, "sites": [["Ru", "1a", 0, 0, 0], ["Ga", "1b", 0.5, 0.5, 0.5]]}}, "measured": ["Measured at an unlisted temperature: a = 3.010 Å (Monatshefte für Chemie 94, 838, 1963; COD 1523920). The relaxed volume is 2.4% smaller."], "notes_on_the_results": {"notes": ["Relaxed RuGa: space group Pm-3m, 2 atoms in the primitive cell, 13.31 Å³ per atom, 10.66 g/cm³", "Neighbours: Ru has 8 Ga at 2.59 Å and 6 Ru at 2.99 Å. Ga has 8 Ru at 2.59 Å and 6 Ga at 2.99 Å.", "Formation energy: −0.319 eV per atom, from hcp Ru (space group P6_3/mmc) and α-Ga (space group Cmce).", "Magnetism: no moments. No lower state came from starting with parallel or opposed spins.", "Band gap (AM05): none, so it is a metal. The density of states at the Fermi level, averaged over about 0.1 eV, is 0.90 per eV per atom."]}, "run_times": {"this_calculation": ["VASP, AM05 single point, 7 runs (light settings): from 10 s (2 atoms, 256 k-points, spin-polarised) to 43 s (4 atoms, 1,024 k-points, spin-polarised) on 16 vCPUs, summing to 2.9 min.", "The learned potential PET-OMat, finite-difference Hessian to precondition DFT's relaxation, 2 runs (2 atoms): 9 s each on 4 vCPUs (AMD EPYC).", "VASP, AM05 relaxation, 2 runs (2 atoms, 3 steps): 37 s (13×13×13 k-mesh) and 43 s (4,394 k-points) on 16 vCPUs (AMD EPYC).", "VASP, AM05 single point with band energies (2 atoms, 1,458 k-points, bands at 146 k-points): 14 s on 16 vCPUs (Intel Xeon).", "Together these used 72 vCPU-minutes."]}}